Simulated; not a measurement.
{"formula": "Sr2Zn12Al5", "space_group": "R-3m", "property": "orbital make-up of the electronic states", "method": {"name": "r²SCAN, with Löwdin's projections of the states", "program": "our DFT code", "known_error": "In our tests on 61 crystals, our DFT code and VASP agreed within 0.05 eV on a centre and 1 point on a share nine times in ten, but another choice of orbitals often changes a share by 10 to 60% of itself, and typically moves a centre by 0.1 eV, or by 0.3 for an early metal's d and 0.7 for a metal's p."}, "notes": ["Our DFT code projects the states on free atoms' orbitals, made orthogonal by Löwdin's method, and our own script averages over energy, so counts and shares are approximate.", "A shell's centre is the mean energy of the middle 80% of its filled states, over all its element's atoms, and its marks are the means around their 10% and 90% points. Its count includes its share of the bonds, so a formally empty shell has one too.", "In our tests against measurement (in arXiv:1505.05245 and arXiv:2007.11150), r²SCAN put the d states of Zn and Cd 1.6 to 3.2 eV too high.", "Energies are from the Fermi level, and states are counted down to −17 eV. A shell may have gaps between its marks, so its centre is a mean and needn't be a level. Weight in a distant band can pull a mark far out, and the centre too.", "Densities of states are of both spins, and are converged to about 5%, except beside narrow peaks and in dips. Those at the Fermi level are averaged over about 0.1 eV, so beside a steep edge they take in its tail.", "The empty d shell of Sr is projected on for the shares, and not for the counts.", "The d shell of Sr is wide enough to take in part of the neighbours' states, so its weight at the Fermi level can be too high."], "caution": "Some of these results are doubtful; see the notes after them.", "values": {"filled_shells": {"Zn 3d": {"electrons_per_atom": 10.0, "centre_eV": -7.96, "lower_mark_eV": -8.4, "upper_mark_eV": -7.5}, "Al 3p": {"electrons_per_atom": 3.0, "centre_eV": -4.26, "lower_mark_eV": -8.6, "upper_mark_eV": -1.2}}, "states_at_the_fermi_level_per_eV_per_atom": 0.23, "mean_states_per_eV_per_atom_in_ranges_from_the_fermi_level": {"−1.5 to 0 eV": 0.26, "−0.3 to 0 eV": 0.22, "0 to 0.3 eV": 0.25, "0 to 1.5 eV": 0.32}, "shares_at_the_fermi_level_percent": {"Al 3p": 22, "Sr 4d": 14, "Zn 3d": 2, "the rest": 62}, "states_at_the_fermi_level_per_eV_per_atom_of_its_element": {"Sr 4d": 0.31, "Zn 3d": 0.008, "Al 3p": 0.19}}, "structure": {"cell": {"a": 9.145, "c": 13.376}, "sites": [["Sr", "6c", 0, 0, 0.3375], ["Zn", "18f", 0.2916, 0, 0], ["Zn", "18h", 0.1643, 0.8357, 0.4891], ["Al", "6c", 0, 0, 0.0978], ["Al", "9d", 0.5, 0, 0.5]], "relaxed_in": "r²SCAN", "starting_structure": "a calculated one from the Alexandria database"}, "ground_state": {"method": "r²SCAN", "program": "our DFT code", "energy_above_hull_meV_per_atom": 45, "magnetic_order": "none"}, "notes_on_the_results": {"notes": ["Within 1.5 eV of the Fermi level the density of states, per eV and atom and averaged over about 0.1 eV, is highest (0.41) at +1.10 eV. Within 1.5 eV of the Fermi level it is lowest (0.20) at −0.25 eV.", "The rest of the states lies in shells that aren't named, such as most elements' outer s, or in no orbital, as between the atoms. At the Fermi level it is so large that the named shells are a poor description. Most metals' empty p shells aren't projected on, so their neighbours' counts and shares take in part of that weight."]}, "run_times": {"this_property": ["Our DFT code, r²SCAN single point with density of states, 2 runs (19 atoms, 5×5×5 k-mesh, 10×10×10 k-mesh for the density of states): 30 to 31 s each on 16 vCPUs (AMD EPYC).", "Of these, the runs added for the analysis of the shells (methods run: r²SCAN) used 8.3 vCPU-minutes.", "Of these, the runs added for the analysis of the Fermi level (methods run: r²SCAN) used 8.0 vCPU-minutes.", "A calculation may also rest on runs that weren't added for it."]}}